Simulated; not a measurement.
{"series": "Loss of NMe2 from In(NMe2)ₙ as a radical, in the gas", "what_changes": "the number of ligands, n", "about": "These values are gathered from the members' own records, and the series may have further members that aren't given here. A pair of members is compared in the methods that have both. The methods disagree on it if two put it in opposite orders, each by more than any stated margin, and it's otherwise too close to tell if one is within that margin. Signs are counted likewise. A percentage is null where the mean size is within the margin. Agreement between methods doesn't show that they're right.", "quantities": [{"quantity": "the reaction's enthalpy at 298 K, in kJ/mol", "methods_and_checks": ["Single points, in Gaussian bases, on PBE0-D3(BJ) structures, with shared vibrational and spin–orbit terms. CCSD(T) is in a triple-zeta basis, with MP2's correction to quadruple zeta. A member may never have been made. The check that follows covers only the members that are marked as within it. On 36 measured main-group bond enthalpies (nearly all to H, halogens or alkyls, and none of them to Ga or In), ωB97M-V is off by a mean of 10 kJ/mol (3.1%), and passes the marks that were set beforehand."], "members": [{"member": "In(NMe2)3", "note": "The DFT code warned of In(NMe2)2 in CCSD(T) (large singles), so that method's value is less sure.", "ωB97M-V": 232.4, "PBE0-D3(BJ)": 206.3, "r²SCAN-D4": 180.1, "ωB97M(2)": 237.4, "CCSD(T)": 234.0}, {"member": "In(NMe2)2", "note": "The DFT code warned of In(NMe2)2 in CCSD(T) (large singles), so that method's value is less sure.", "ωB97M-V": 59.1, "PBE0-D3(BJ)": 62.7, "r²SCAN-D4": 72.2, "ωB97M(2)": 63.5, "CCSD(T)": 58.1}, {"member": "In(NMe2)", "note": "In has a degenerate ground state, whose spin–orbit lowering (about 19 kJ/mol to first order) is treated only roughly, and may be missed in part or wholly. Every method shares that error.", "ωB97M-V": 236.3, "PBE0-D3(BJ)": 230.6, "r²SCAN-D4": 227.3, "ωB97M(2)": 246.7, "CCSD(T)": 244.4}], "agreement": {"margin": 4.0, "all methods": {"on_each_member's_sign": {"agree": 3, "disagree": 0}, "on_each_pair's_order": {"agree": 2, "disagree": 0, "too_close_to_tell": 1}}, "PBE0-D3(BJ) against ωB97M-V": {"on_each_member's_sign": {"agree": 3, "disagree": 0}, "on_each_pair's_order": {"agree": 2, "disagree": 0, "too_close_to_tell": 1}, "mean_difference": -9.4, "mean_absolute_difference_as_percent_of_the_mean_size": 6.7, "mean_absolute_difference_in_changes_between_members_as_percent_of_their_mean_size": 16.8}, "r²SCAN-D4 against ωB97M-V": {"on_each_member's_sign": {"agree": 3, "disagree": 0}, "on_each_pair's_order": {"agree": 2, "disagree": 0, "too_close_to_tell": 1}, "mean_difference": -16.1, "mean_absolute_difference_as_percent_of_the_mean_size": 14.1, "mean_absolute_difference_in_changes_between_members_as_percent_of_their_mean_size": 36.9}, "ωB97M(2) against ωB97M-V": {"on_each_member's_sign": {"agree": 3, "disagree": 0}, "on_each_pair's_order": {"agree": 2, "disagree": 0, "too_close_to_tell": 1}, "mean_difference": 6.6, "mean_absolute_difference_as_percent_of_the_mean_size": 3.8, "mean_absolute_difference_in_changes_between_members_as_percent_of_their_mean_size": 3.4}, "CCSD(T) against ωB97M-V": {"on_each_member's_sign": {"agree": 3, "disagree": 0}, "on_each_pair's_order": {"agree": 2, "disagree": 0, "too_close_to_tell": 1}, "mean_difference": 2.9, "mean_absolute_difference_as_percent_of_the_mean_size": 2.0, "mean_absolute_difference_in_changes_between_members_as_percent_of_their_mean_size": 5.1}}}, {"quantity": "the length of the bond that breaks, in Å", "methods_and_checks": ["Relaxed in PBE0-D3(BJ), in the DFT code. On 33 measured gas-phase bond lengths, PBE0-D3(BJ) is off by a mean of 0.009 Å (0.5%), and passes the marks that were set beforehand."], "members": [{"member": "In(NMe2)3", "PBE0-D3(BJ)": 2.021}, {"member": "In(NMe2)2", "PBE0-D3(BJ)": 2.11}, {"member": "In(NMe2)", "PBE0-D3(BJ)": 2.089}]}]}